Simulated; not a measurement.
{"formula": "Pa2O2Se2S", "space_group": "R-3m", "property": "Bader charges", "method": {"name": "r²SCAN+rVV10, with Bader's analysis of the density", "program": "our DFT code", "known_error": "In our tests on over 100 crystals, our DFT code's and VASP's mean charges of an element differed by 0.01 e in the median, and by about 0.3 e at most, in perchlorates, where our DFT code's match a calculation with all the electrons."}, "notes": ["A Bader charge is not an oxidation state: in a salt it's usually smaller, and in an alloy it also counts how the atoms share the space.", "Our own script averages the atoms' charges, and gives any maximum of the density on a bond between two like atoms of a non-metal or metalloid to those atoms.", "The values leave out spin–orbit coupling.", "The remaining notes are on the crystal's structure and ground state.", "Few compounds of Pa have been made, so a missing competing phase is likelier than usual.", "With spin–orbit coupling a gap in r²SCAN+rVV10 is usually too narrow, so it needn't be nearer the real one than the gap without."], "caution": "The crystal's structure or ground state is in some doubt; see the notes after the results.", "values": {"mean_charges_e": {"Pa": 2.54, "O": -1.21, "Se": -0.77, "S": -1.12}, "mean_basin_volumes_Å3": {"Pa": 17.1, "O": 10.4, "Se": 30.0, "S": 23.3}}, "structure": {"cell": {"a": 3.84, "c": 32.512}, "sites": [["Pa", "6c", 0, 0, 0.398], ["O", "6c", 0, 0, 0.2738], ["Se", "6c", 0, 0, 0.1212], ["S", "3a", 0, 0, 0]], "relaxed_in": "r²SCAN+rVV10", "starting_structure": "a calculated one from the Alexandria database"}, "ground_state": {"method": "r²SCAN+rVV10", "program": "our DFT code", "energy_above_hull_meV_per_atom": 9, "magnetic_order": "none"}, "notes_on_the_results": {"notes": ["The remaining notes are on the crystal's structure and ground state.", "At its size, the gap in r²SCAN+rVV10 is typically 20 to 40% too narrow, by our tests, and can be under half the real one."]}, "run_times": {"this_property": ["Our DFT code, r²SCAN+rVV10 single point with Bader charges (7 atoms, 338 k-points): 46 s on 4 vCPUs (Intel Xeon)."]}}